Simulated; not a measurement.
{"material": "amorphous SiO₂/largely crystalline HfO₂ with an oxide layer of Ra, at 3.6×10¹⁴ cations/cm²", "family": "thinner and thicker dipole layers between amorphous silica and largely crystalline hafnia", "design": {"dopant": "Ra", "codopant": null, "share": 50, "cations": 4}, "added_cations_1e14_per_cm2": {"Ra": 3.63}, "method": "Learned potentials made this structure. NEP89 quenched the two films, and PET-MAD relaxed them, and then, with every mass set to 25 u, melted the middle of the stack at 5000 K, held it at 3200 K for 4.5 ps, cooled it to 1400 K in 9 ps and then to 100 K, and relaxed it. r²SCAN at 500 eV (PAW, Γ point, dipole correction) then relaxed it for up to 12 steps, towards 0.12 eV/Å. Atoms tagged 0 stayed where the potentials put them, and those tagged 2 moved as one body. The undoped stacks' and crystalline oxides' values were calculated beforehand in the DFT code, with the same PAW files. A threshold shift is the vacuum step of a blank, which is the same stack with a layer of HfO₂, less this stack's. The blank's layer has as many cations as this one. What HSE06 adds to the blank is taken from a blank with eight. No cell was tested for whether bonds still join the silica to the hafnia.", "check_against_measurements": "At this dose the method failed its check. With La, Al and Y, mean shifts from the blank were 0.165 V off, where predicting no shift gives 0.166, though the three came out in the measured order. From the stack with no layer, which wasn't the check's zero, they were 0.05 V off. The measured values were interpolated or scaled from other doses, and the other elements and quantities are unchecked at this one. No measured shift was compared for Ra.", "limits": "There is no silicon channel, gate metal or fixed charge, and the layer was put at the interface by hand. The potentials have no explicit long-range electrostatics. PET-MAD's energies favour large dipoles more than r²SCAN's do, so it probably exaggerates differences between layers. The slab's free faces can set its gap. The melt's height is fixed by an assumed volume for each oxide, which the added thickness mostly repeats.", "note": "This is one small glass. Its step scatters from glass to glass by 0.6 to 1.2 V, depending on the layer, so only the mean of many is a prediction. A state's shares are as the DFT code divides it among the atoms, and another division would give other shares.", "zero_of_the_shifts": "The blank only adds HfO₂ to HfO₂, which should shift nothing, yet its vacuum step lies 0.21 ± 0.05 V from that of the stack with no layer, for an unknown cause. So the zero of these shifts is unsure by about that much, and those from the blank were mostly more negative than the measured ones.", "threshold_shift_of_all_cells_V": {"mean": -0.875, "standard_error": 0.082, "cells": 128, "mean_from_the_stack_with_no_layer": -0.662}, "r2SCAN": {"vacuum_step_hafnia_less_silica_eV": 0.035, "slab_gap_eV": 3.615, "highest_filled_state_shares": {"O": 0.93, "Si": 0.0, "Hf": 0.06, "Ra": 0.01}, "lowest_empty_state_shares": {"O": 0.69, "Si": 0.19, "Hf": 0.03, "Ra": 0.1}, "threshold_shift_V": -1.207, "largest_force_left_eV_per_angstrom": 0.103, "dopants": {"Ra": {"effective_coordination_number": 4.58, "oxygen_bond_angstrom": 2.715, "share_of_its_oxygens_on_Si": 0.29, "share_of_its_oxygens_on_Hf": 0.71}}, "Si_O_Si_bridges": 47, "oxygens_on_one_Si": 2, "O_O_bonds": 0}, "structure_from_the_learned_potentials": {"cell_angstrom": [10.5, 10.5, 29.0], "elements": "O Si O Si O O O Si O O Si Si O O Si Si O Si O Si O O O O O O Si O O Si Si O Si O O O O O O O O O Si O Si Si Si Si O O O O O O O O Si Si O O O O Si Si O O Si O O O O Si O O Hf O Hf O O O O O O O Hf Hf O Hf O O O O O O O O O O O Hf O Hf O O O Hf Hf O Hf O Hf O O O O Hf O O O O O Hf Hf Hf O Hf O Hf O O O O O Hf Hf O Hf Hf Hf O Hf O Hf O O Ra O Ra O O Ra Ra", "tags": "10011010111001110001011000111001110010000001100101111000100010110011111012112111111111122212211122222221211122212221212122211111222121122221112211111111", "positions_angstrom": [[6.447, 1.799, 12.411], [8.084, 5.656, 6.864], [2.458, 1.23, 8.06], [1.044, 1.448, 12.128], [4.031, 7.176, 12.462], [4.621, 7.228, 5.769], [2.465, 3.135, 10.125], [8.967, 0.831, 7.449], [4.99, 8.813, 16.044], [5.896, 8.098, 10.765], [2.948, 3.399, 11.638], [7.81, 8.662, 7.066], [7.625, 8.585, 8.699], [8.34, 6.394, 10.923], [3.094, 6.311, 11.446], [6.607, 9.204, 9.814], [8.011, 5.58, 8.493], [2.859, 3.557, 6.031], [8.404, 7.239, 6.537], [7.499, 5.408, 11.887], [5.014, 1.647, 7.507], [9.782, 8.446, 13.71], [1.804, 7.173, 10.994], [6.356, 9.006, 6.434], [0.539, 3.223, 8.229], [4.599, 8.04, 8.233], [5.9, 2.921, 11.316], [9.622, 4.267, 10.29], [6.498, 6.332, 12.74], [5.016, 5.669, 6.183], [3.93, 6.607, 8.659], [7.333, 10.243, 10.834], [1.234, 7.393, 9.467], [0.072, 2.74, 12.376], [9.648, 1.973, 6.5], [4.716, 5.544, 7.761], [1.046, 0.882, 10.615], [10.43, 6.488, 9.217], [6.643, 5.344, 6.099], [5.637, 10.237, 9.022], [2.336, 6.854, 8.417], [2.965, 3.714, 7.643], [6.07, 1.26, 8.654], [6.69, 4.297, 11.046], [5.617, 7.727, 12.336], [10.417, 3.417, 6.71], [4.815, 8.59, 6.703], [9.814, 9.668, 12.755], [9.85, 0.458, 8.743], [9.825, 9.526, 11.133], [8.552, 0.248, 13.081], [2.444, 2.134, 12.545], [4.054, 6.043, 10.174], [3.967, 4.629, 5.436], [7.546, 1.38, 8.007], [0.984, 8.976, 9.308], [7.7, 0.891, 11.861], [3.644, 0.997, 6.918], [3.87, 9.921, 6.488], [9.304, 4.615, 6.479], [4.509, 3.368, 11.915], [1.226, 3.705, 5.728], [9.113, 5.693, 9.667], [9.316, 3.389, 11.599], [8.76, 9.914, 6.661], [3.258, 1.998, 5.672], [0.152, 10.21, 9.901], [5.962, 8.804, 13.407], [5.808, 2.215, 9.902], [8.563, 4.409, 12.676], [0.643, 0.18, 13.065], [2.073, 2.758, 8.595], [6.768, 4.765, 17.85], [3.25, 9.156, 21.742], [8.545, 3.82, 18.228], [8.496, 7.761, 19.908], [1.498, 8.041, 22.027], [3.11, 7.652, 17.84], [1.447, 2.594, 19.909], [10.214, 5.004, 17.766], [1.629, 9.54, 16.269], [8.502, 5.253, 19.671], [3.096, 4.98, 17.699], [1.487, 7.766, 19.889], [3.118, 1.263, 19.423], [3.214, 6.352, 19.41], [5.032, 2.274, 19.587], [10.248, 0.128, 23.13], [8.497, 4.226, 23.556], [4.996, 4.225, 23.564], [4.918, 5.212, 19.516], [8.5, 1.42, 23.505], [1.5, 9.48, 23.554], [4.969, 7.728, 19.843], [6.855, 7.592, 17.882], [10.212, 7.818, 17.913], [10.247, 9.156, 21.741], [8.497, 9.478, 23.556], [4.997, 6.668, 23.506], [3.249, 5.376, 23.132], [10.245, 1.378, 21.546], [3.25, 0.125, 23.133], [1.495, 6.67, 23.499], [8.561, 2.616, 19.905], [1.494, 1.421, 23.503], [10.248, 1.171, 19.468], [10.208, 6.461, 19.401], [2.53, 4.917, 12.091], [6.748, 0.126, 23.132], [3.25, 3.906, 21.741], [8.496, 2.79, 22.03], [2.958, 2.462, 17.843], [6.744, 3.907, 21.743], [3.25, 1.379, 21.55], [4.998, 9.477, 23.56], [1.421, 3.861, 18.26], [6.742, 6.63, 21.55], [3.59, 10.169, 18.373], [6.745, 9.157, 21.74], [10.316, 2.486, 17.85], [10.248, 6.628, 21.546], [8.496, 8.041, 22.03], [6.746, 5.375, 23.134], [1.486, 9.092, 18.206], [5.099, 3.13, 16.102], [8.448, 9.109, 18.264], [6.383, 10.156, 18.403], [4.989, 8.748, 17.992], [1.501, 4.228, 23.556], [3.249, 6.629, 21.549], [5.001, 1.42, 23.509], [7.408, 2.156, 17.66], [8.499, 6.667, 23.5], [4.784, 3.749, 17.839], [6.705, 6.262, 19.411], [10.249, 3.904, 21.741], [4.998, 8.039, 22.031], [1.5, 2.79, 22.029], [10.249, 5.376, 23.129], [8.198, 9.65, 16.324], [6.919, 1.29, 19.384], [8.512, 0.06, 19.742], [4.997, 2.789, 22.033], [6.746, 1.381, 21.549], [10.212, 10.265, 18.015], [10.266, 0.702, 15.718], [8.534, 2.058, 11.091], [2.885, 7.756, 15.118], [1.473, 0.069, 19.678], [1.453, 5.256, 19.683], [7.694, 7.48, 15.169], [5.903, 0.843, 15.455]]}, "structure_after_r2SCAN": {"cell_angstrom": [10.5, 10.5, 29.0], "elements": "O Si O Si O O O Si O O Si Si O O Si Si O Si O Si O O O O O O Si O O Si Si O Si O O O O O O O O O Si O Si Si Si Si O O O O O O O O Si Si O O O O Si Si O O Si O O O O Si O O Hf O Hf O O O O O O O Hf Hf O Hf O O O O O O O O O O O Hf O Hf O O O Hf Hf O Hf O Hf O O O O Hf O O O O O Hf Hf Hf O Hf O Hf O O O O O Hf Hf O Hf Hf Hf O Hf O Hf O O Ra O Ra O O Ra Ra", "tags": "10011010111001110001011000111001110010000001100101111000100010110011111012112111111111122212211122222221211122212221212122211111222121122221112211111111", "positions_angstrom": [[6.493, 1.877, 12.383], [8.084, 5.656, 6.864], [2.458, 1.23, 8.06], [1.093, 1.524, 12.088], [4.048, 7.165, 12.504], [4.621, 7.228, 5.769], [2.486, 3.158, 10.099], [8.967, 0.831, 7.449], [5.676, 10.379, 16.175], [5.933, 8.153, 10.844], [2.989, 3.451, 11.606], [7.81, 8.662, 7.066], [7.625, 8.585, 8.699], [8.375, 6.428, 10.936], [3.118, 6.345, 11.476], [6.626, 9.225, 9.851], [8.011, 5.58, 8.493], [2.859, 3.557, 6.031], [8.404, 7.239, 6.537], [7.545, 5.472, 11.949], [5.014, 1.647, 7.507], [9.902, 8.554, 13.752], [1.827, 7.193, 10.989], [6.356, 9.006, 6.434], [0.539, 3.223, 8.229], [4.599, 8.04, 8.233], [5.953, 2.983, 11.283], [9.62, 4.282, 10.256], [6.577, 6.412, 12.799], [5.016, 5.669, 6.183], [3.93, 6.607, 8.659], [7.366, 10.311, 10.807], [1.237, 7.393, 9.483], [0.181, 2.867, 12.311], [9.648, 1.973, 6.5], [4.716, 5.544, 7.761], [1.095, 0.914, 10.586], [10.43, 6.488, 9.217], [6.643, 5.344, 6.099], [5.637, 10.237, 9.022], [2.336, 6.854, 8.417], [2.965, 3.714, 7.643], [6.07, 1.26, 8.654], [6.756, 4.358, 11.067], [5.619, 7.732, 12.424], [10.417, 3.417, 6.71], [4.815, 8.59, 6.703], [9.889, 9.802, 12.848], [9.85, 0.458, 8.743], [9.886, 9.624, 11.206], [8.544, 0.289, 13.119], [2.517, 2.167, 12.499], [4.067, 6.079, 10.177], [3.967, 4.629, 5.436], [7.546, 1.38, 8.007], [0.984, 8.976, 9.308], [7.736, 0.93, 11.881], [3.644, 0.997, 6.918], [3.87, 9.921, 6.488], [9.304, 4.615, 6.479], [4.554, 3.458, 11.841], [1.226, 3.705, 5.728], [9.108, 5.714, 9.68], [9.356, 3.437, 11.593], [8.76, 9.914, 6.661], [3.258, 1.998, 5.672], [0.17, 10.229, 9.922], [5.796, 8.854, 13.497], [5.855, 2.27, 9.865], [8.612, 4.432, 12.691], [0.658, 0.373, 13.13], [2.073, 2.758, 8.595], [7.443, 6.439, 17.992], [3.897, 10.788, 21.895], [9.204, 5.458, 18.402], [9.142, 9.386, 20.052], [2.145, 9.674, 22.18], [3.796, 9.266, 18.002], [2.085, 4.22, 20.061], [10.872, 6.649, 17.956], [2.299, 10.994, 16.362], [9.154, 6.871, 19.854], [3.741, 6.617, 17.834], [2.147, 9.399, 20.036], [3.762, 2.887, 19.583], [3.869, 7.984, 19.568], [5.686, 3.892, 19.747], [10.896, 1.761, 23.283], [9.144, 5.859, 23.709], [5.643, 5.858, 23.717], [5.575, 6.845, 19.664], [9.147, 3.053, 23.658], [2.148, 11.113, 23.707], [5.619, 9.375, 20.01], [7.474, 9.233, 18.068], [10.868, 9.437, 18.093], [10.895, 10.789, 21.894], [9.144, 11.111, 23.709], [5.645, 8.301, 23.66], [3.897, 7.008, 23.285], [10.892, 3.011, 21.699], [3.897, 1.758, 23.286], [2.142, 8.302, 23.652], [9.206, 4.234, 20.06], [2.141, 3.054, 23.656], [10.892, 2.788, 19.564], [10.862, 8.089, 19.573], [2.534, 4.938, 12.065], [7.396, 1.759, 23.286], [3.898, 5.539, 21.894], [9.144, 4.423, 22.183], [3.623, 4.106, 18.026], [7.391, 5.54, 21.896], [3.897, 3.012, 21.703], [5.646, 11.11, 23.713], [2.071, 5.49, 18.424], [7.39, 8.262, 21.704], [4.224, 11.799, 18.526], [7.393, 10.79, 21.893], [10.96, 4.127, 17.973], [10.895, 8.261, 21.699], [9.144, 9.674, 22.183], [7.394, 7.008, 23.287], [2.152, 10.714, 18.318], [5.762, 4.836, 16.245], [9.147, 10.702, 18.316], [6.994, 11.84, 18.464], [5.626, 10.379, 18.126], [2.148, 5.86, 23.709], [3.896, 8.262, 21.702], [5.649, 3.052, 23.662], [8.026, 3.819, 17.834], [9.147, 8.3, 23.653], [5.426, 5.379, 17.998], [7.366, 7.904, 19.581], [10.896, 5.537, 21.894], [5.645, 9.672, 22.184], [2.147, 4.423, 22.182], [10.896, 7.008, 23.282], [8.877, 11.114, 16.383], [7.571, 2.899, 19.533], [9.167, 1.669, 19.804], [5.644, 4.422, 22.186], [7.394, 3.014, 21.702], [10.892, 11.911, 18.073], [10.969, 2.082, 15.665], [8.622, 2.07, 11.121], [3.58, 9.043, 15.302], [2.109, 1.702, 19.797], [2.119, 6.88, 19.852], [7.786, 8.71, 15.434], [6.717, 2.427, 15.782]]}, "run_times": ["melt and quench of 2 cells with the learned potential PET-MAD, 64 runs (152 atoms): 1,861 to 4,522 s each on 4 vCPUs (AMD EPYC, Intel Xeon).", "r²SCAN relaxation, 128 runs (152 atoms): 225 to 1,373 s each on 16 vCPUs (AMD EPYC, Intel Xeon).", "HSE06 single point, 4 runs (152 atoms): 377 to 443 s each on 16 vCPUs (AMD EPYC)."]}